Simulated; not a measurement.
{"formula": "Ni7Ge", "space_group": "Fm-3m", "property": "orbital make-up of the electronic states", "method": {"name": "r²SCAN, with Löwdin's projections of the states", "program": "our DFT code", "known_error": "In our tests on 61 crystals, our DFT code and VASP agreed within 0.05 eV on a centre and 1 point on a share nine times in ten, but another choice of orbitals often changes a share by 10 to 60% of itself, and typically moves a centre by 0.1 eV, or by 0.3 for an early metal's d and 0.7 for a metal's p."}, "notes": ["Our DFT code projects the states on free atoms' orbitals, made orthogonal by Löwdin's method, and our own script averages over energy, so counts and shares are approximate.", "A shell's centre is the mean energy of the middle 80% of its filled states, over all its element's atoms, and its marks are the means around their 10% and 90% points. Its count includes its share of the bonds, so a formally empty shell has one too.", "Energies are from the Fermi level, and states are counted down to −12 eV, or −17 for Ge 4s and Ge 4p. A shell may have gaps between its marks, so its centre is a mean and needn't be a level. Weight in a distant band can pull a mark far out, and the centre too.", "Densities of states are of both spins, and are converged to about 5%, except beside narrow peaks and in dips. Those at the Fermi level are averaged over about 0.1 eV, so beside a steep edge they take in its tail.", "The rest of the states lies in shells that aren't named, such as most elements' outer s, or in no orbital, as between the atoms. Most metals' empty p shells aren't projected on, so their neighbours' counts and shares take in part of that weight.", "The remaining notes are on the crystal's structure and ground state.", "r²SCAN can give a metal moments that are too large, or that the real one lacks, and can choose the wrong order."], "structure": {"cell": {"a": 7.02}, "sites": [["Ni", "4a", 0, 0, 0], ["Ni", "24d", 0, 0.25, 0.25], ["Ge", "4b", 0.5, 0.5, 0.5]], "relaxed_in": "r²SCAN", "starting_structure": "a calculated one from the Alexandria database"}, "values": {"filled_shells": {"Ni 3d": {"electrons_per_atom": 8.8, "centre_eV": -2.23, "lower_mark_eV": -4.2, "upper_mark_eV": -0.7}, "Ge 4s": {"electrons_per_atom": 1.5, "centre_eV": -10.06, "lower_mark_eV": -11.5, "upper_mark_eV": -3.3}, "Ge 4p": {"electrons_per_atom": 3.1, "centre_eV": -5.24, "lower_mark_eV": -7.4, "upper_mark_eV": -2.4}}, "states_at_the_fermi_level_per_eV_per_atom": 0.85, "mean_states_per_eV_per_atom_in_ranges_from_the_fermi_level": {"−1.5 to 0 eV": 1.78, "−0.3 to 0 eV": 0.99, "0 to 0.3 eV": 0.8, "0 to 1.5 eV": 0.56}, "shares_at_the_fermi_level_percent": {"Ni 3d": 91, "Ge 4p": 2, "Ge 4s": 1, "the rest": 6}, "states_at_the_fermi_level_per_eV_per_atom_of_its_element": {"Ni 3d": 0.88, "Ge 4s": 0.038, "Ge 4p": 0.16}}, "ground_state": {"method": "r²SCAN", "program": "our DFT code", "energy_above_hull_meV_per_atom": 21, "magnetic_order": "ferromagnetic"}, "notes_on_the_results": {"notes": ["Within 1.5 eV of the Fermi level the density of states, per eV and atom and averaged over about 0.1 eV, is highest (2.91) at −1.30 eV. Within 1.5 eV of the Fermi level it is lowest (0.26) at the upper end of that range."]}, "run_times": {"this_property": ["Our DFT code, r²SCAN single point with density of states (8 atoms, 9×9×9 k-mesh, 16×16×16 k-mesh for the density of states, spin-polarised): 21 s on 16 vCPUs (AMD EPYC)."]}}